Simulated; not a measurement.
{"formula": "Rb4AmF10", "space_group": "C2/m", "property": "magnetic ground state among collinear orders", "method": {"name": "r²SCAN", "program": "dft", "known_error": "On compounds of Ce, Yb and the actinides in our tests, it told rightly whether a magnet has a net moment or is an antiferromagnet in 29 of 41, and gave moments to 30 of 43 that have no magnetic order."}, "notes": ["The moments are spins alone, and a site's is that within a sphere whose radius is about 0.4 of its atom's shortest bond.", "A label such as F1 counts that element's sites, in the structure's order.", "The values with spin–orbit coupling rest on a further run, with no atom moved and the spins started along c. All the others leave it out.", "Nearly all the compounds of Am from which the hull is built are copies of like elements' compounds, so a missing competing phase is likelier than usual.", "A partly filled 5f shell has several states in r²SCAN, and a calculation can end in one that is up to 0.1 eV per atom above the lowest, with another gap and another ranking of the magnetic orders. An order of the 5f electrons can distort a crystal far more here than it really does: in our tests it strained a cubic one by 3.5%. In our tests against measurement, r²SCAN bound trivalent americium too weakly, by about 0.8 eV for each Am atom, and tetravalent by 0.4. So it can make americium divalent where it really isn't.", "The moments on americium are the spins alone, without the orbital moment, which opposes the spin and is usually as large or larger. The real moments on americium, and their order, may be quite different, or they may vanish.", "r²SCAN puts the filled 5f levels of americium too high and the empty ones too low, so the real gap may be much wider than r²SCAN's, as it was by 1.5 to 2 eV in our tests of three dioxides."], "caution": "Some of these results are doubtful; see the notes after them.", "structure": {"cell": {"a": 13.862, "b": 5.976, "c": 9.757, "beta": 133.09}, "sites": [["Rb", "4i", 0.2225, 0, 0.8374], ["Rb", "4i", 0.3907, 0, 0.5902], ["Am", "2a", 0, 0, 0], ["F", "4h", 0, 0.1675, 0.5], ["F", "8j", 0.0735, 0.2087, 0.9054], ["F", "8j", 0.1604, 0.2068, 0.2384]], "relaxed_in": "r²SCAN", "starting_structure": "a guess, made by putting other elements into another crystal's structure, with its cell estimated from like compounds, by learned potentials and a fit to DFT's volumes"}, "values": {"magnetic_order": "ferromagnetic", "kind_of_order_is_decided_in_this_method": false, "net_moment_μB_per_formula_unit": 5.0, "magnetisation_T": 0.2, "site_moments_μB": {"Am": 3.81, "F1": 0.48}, "with_spin_orbit": {"sizes_of_spin_moments_μB": {"Am": 3.59, "F": {"from": 0.02, "to": 0.48}}, "net_spin_moment_μB_per_formula_unit": 4.83}, "without_it_on_the_same_k_points": {"sizes_of_spin_moments_μB": {"Am": 3.81, "F": {"from": 0.02, "to": 0.48}}, "net_spin_moment_μB_per_formula_unit": 5.0}, "list_of_orders": [{"order": "spins opposed in none of the Am–Am pairs at 5.98 Å, all at 7.55 Å and all at 7.73 Å", "energy_meV_per_magnetic_atom": -0.6}, {"order": "spins opposed in all of the Am–Am pairs at 5.98 Å, half at 7.55 Å and half at 7.73 Å", "energy_meV_per_magnetic_atom": -0.5}, {"order": "spins opposed in none of the Am–Am pairs at 5.98 Å, none at 7.55 Å and all at 7.73 Å", "energy_meV_per_magnetic_atom": -0.5}, {"order": "spins opposed in none of the Am–Am pairs at 5.98 Å, all at 7.55 Å and none at 7.73 Å", "energy_meV_per_magnetic_atom": -0.5}, {"order": "parallel spins (a net 5.0 μB per formula unit)", "energy_meV_per_magnetic_atom": 0}]}, "ground_state": {"method": "r²SCAN", "program": "dft", "energy_above_hull_meV_per_atom": 20}, "notes_on_the_results": {"notes": ["By their coarse meshes of k-points, the list's energies can be several meV off.", "The lowest orders that were compared lie within 1 meV per magnetic atom of each other, so in this method the crystal would order only below about 10 K, if at all, unless other pairs of spins couple more strongly.", "The crystal's relaxation began in space group I4/m with 15 atoms in the primitive cell, and didn't keep that symmetry.", "The magnetic order is undecided, since the lowest states are too close to rank with confidence. One of them has opposed spins and no net moment, and the values are for another.", "No state is clearly lower than this one, of those found from 24 collinear starts. The list's distances and energies, per Am, are from rougher runs with fewer k-points, on one structure close to the final one. In the list, each spin on F was started as it lies to its nearest metal spin in this state, unless it has other directions. With the full k-points, and relaxed, the order that promised the most (at −0.6 in the rougher runs) lies 0.2 meV per Am below this state. With the full k-points, but no atom moved, the lowest start with other directions of those spins lies 0.2 meV per Am below this state. The list leaves out further states, from −0.4 up.", "The states in the list of orders may have different fillings of the f orbitals, and much of their differences in energy may not be a coupling of the spins.", "The starting structure's symmetry leaves electrons in a partly filled degenerate level, so strains that split it were tried too, and led to this state.", "Parallel spins gain 406 meV per Am on leaving the crystal's symmetry, under which the electrons share a degenerate level's orbitals equally. That comes from filling some of those orbitals rather than others, together with the distortion, and mostly from the filling if the atoms hardly move.", "Spin–orbit coupling, which the search of orders leaves out, splits an f shell's levels by itself, so the real crystal may gain nothing by distorting."]}}